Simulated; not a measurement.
{"property": "adsorption energy", "adsorbate": "CH4", "adsorbate_name": "methane", "adsorbate_formula": "CH4", "surface": "a free monolayer of WS₂", "series": ["Adsorption of the hydrides of C, N, O and F on a free monolayer of WS₂, changing the element", "Adsorption of the fluoromethanes on a free monolayer of WS₂, changing the number of F", "Adsorption of compounds of C on a free monolayer of WS₂, changing the ligands", "Adsorption of the compounds MH4 on a free monolayer of WS₂, changing the central atom M", "Adsorption of CH4 on layered materials, changing the material"], "definition": "The energy of the slab with one adsorbate, less those of the relaxed clean slab and the free adsorbate, so that a negative one means binding. It has no zero-point, thermal or spin–orbit term.", "method": "Plane-wave PAW DFT, with a dipole correction and Gaussian smearing of 0.01 eV, extrapolated to none. r²SCAN+rVV10 relaxed the slabs at a cutoff of 570 eV with a shifted 2×2 mesh. rev-vdW-DF2, RPBE-D3, HSE06-D3 and ωB97M-V are self-consistent single points on those structures, at 510 eV (570 for ωB97M-V). D3 is the dftd3 library's, with zero damping for RPBE and Becke–Johnson damping for HSE06. The free adsorbate is in a box, at Γ. The DFT code's cutoffs are the middle of a smooth edge, and its single points have its search for lower electronic states. The slab's runs have no spin, and that with the adsorbate was tested for a magnetic state.", "slab": "The sheet has the bulk crystal's lattice, and one atom is held so that it can't drift. Its cell has 32 S and 16 W, and one adsorbate on one side, which is 0.72 per nm².", "search": "The learned potential PET-MAD with D3 proposed poses from 80 starts and 48 further moves. DFT took a few steps in 10 trials, and went on to relax 4. The search was for the whole molecule, and didn't look for its reactions, whose products may lie much lower. Starts were put in contact, so a barrier may lie between the gas and a structure here.", "known_errors": "Against 9 measured energies of hydrocarbons, N₂ and CO on graphite or graphene, r²SCAN+rVV10 passed our check. It missed them by 0.01 eV on average (3% of their mean), and changes between like cases by 0.02 eV (7%). The other methods' errors in the energies were 6% in rev-vdW-DF2 and 6% in RPBE-D3. No other layered crystal was checked, so this case counts as unchecked. In 76 adsorptions of molecules on silicon and, less often, its oxide and nitride, mostly weak ones, the mean differences from our values corrected to CCSD(T) were 8% (0.05 eV) for r²SCAN+rVV10, 10% for rev-vdW-DF2, 12% for ωB97M-V, 15% for RPBE-D3 and 17% for HSE06-D3. In 70 random cases, two searches that were at least as thorough as this one differed by over 0.05 eV in five (by up to 1.2 eV, or about 50%), and in a sixth only one of them found a minimum with the molecule whole. So a lower structure is missed in a few per cent or more. In 25 cases, 1.3 to 2 times the area moved the energy by 0.02 eV on average (1%), and 0.19 at most. In 27 cases on nine crystalline faces, a slab half as thick again moved it by 0.01 eV on average (1%) and 0.08 at most, but on rutile TiO₂(110) the thickness moved it by up to 0.3 eV (12%).", "adsorption_energy_eV": {"r²SCAN+rVV10": -0.12, "rev-vdW-DF2": -0.12, "RPBE-D3": -0.15, "HSE06-D3": -0.18, "ωB97M-V": -0.14}, "agreement": "The 5 functionals agree on the sign. They span 0.06 eV, or 50% of r²SCAN+rVV10's value.", "in_r²SCAN+rVV10": {"geometry": {"about": "A bond here is a distance within 0.4 Å of the sum of two covalent radii, or 0.3 Å with H.", "binding": "No atom of it is within bonding distance of the surface, and it has no ordinary hydrogen bond.", "pair_that_comes_nearest_to_a_bond_ang": {"adsorbate H to surface S": 3.3}, "height_of_its_lowest_C_over_the_outermost_S_ang": 3.33, "its_most_changed_bonds_free_and_adsorbed_ang": {"C–H": [[1.087, 1.089], [1.087, 1.089], [1.088, 1.089], [1.088, 1.088]]}, "largest_move_in_the_slab_but_for_H_ang": {"S": 0.0}, "shortest_distance_to_its_periodic_images_ang": 10.91}, "parts_of_the_energy_eV": {"straining_the_slab": 0.0, "straining_the_adsorbate": 0.0, "joining_the_two_in_those_shapes": -0.12}, "rVV10's_term_within_the_whole_eV": -0.09, "bader_charges_e": {"net_on_the_adsorbate's_atoms": 0.0}, "dipole_of_the_free_adsorbate_debye": 0.0, "shift_of_the_vacuum_level_on_adsorption_eV": -0.02, "vibrations": {"about": "Harmonic and unscaled. The slab is fixed. Modes against the surface are rough, and those under 100 cm⁻¹ aren't listed.", "free_per_cm": [3151, 3149, 3149, 3031, 1561, 1561, 1326, 1325, 1325], "adsorbed_per_cm": [3145, 3139, 3139, 3021, 1552, 1552, 1321, 1321, 1318, 101], "change_of_zero_point_energy_on_adsorption_eV": 0.02}, "structure": {"about": "In Å, from the slab's nearest atom, with z along the outward normal.", "cell_ang": [[12.682, 0.0, 0.0], [-6.341, 10.983, 0.0], [0.0, 0.0, 20.0]], "adsorbate": ["C 0.11 1.75 3.33", "H 1.01 1.25 2.98", "H 0.10 1.76 4.42", "H -0.77 1.21 2.97", "H 0.09 2.77 2.95"], "nearest_atoms_of_the_slab": ["S 0.00 0.00 0.00", "S 1.59 2.75 0.00", "S -1.59 2.75 0.00", "S 3.17 0.00 0.00", "S -3.17 0.00 0.00", "S 0.00 5.49 0.00", "W 1.58 0.92 -1.56", "W 0.00 3.66 -1.56", "W -1.58 0.92 -1.56", "S -1.58 -2.74 0.00"]}}, "orbital_levels_from_the_vacuum_eV": {"about": "A thin slab's edges differ from a thick crystal's, and may be those of either face. An empty level within 1.2 eV of the vacuum is left out.", "r²SCAN+rVV10": {"clean_slab_over_the_whole_zone": {"highest_filled": -5.95, "lowest_empty": -3.98}, "free_adsorbate": {"highest_filled": -9.78}, "clean_slab_on_the_mesh": {"highest_filled": -6.01, "lowest_empty": -3.9}, "with_the_adsorbate_on_the_mesh": {"highest_filled": -5.98, "lowest_empty": -3.88, "shares_of_those_on_the_adsorbate": [0.0, 0.0]}}, "HSE06": {"clean_slab_over_the_whole_zone": {"highest_filled": -6.12, "lowest_empty": -3.79}, "free_adsorbate": {"highest_filled": -10.58}, "clean_slab_on_the_mesh": {"highest_filled": -6.19, "lowest_empty": -3.69}, "with_the_adsorbate_on_the_mesh": {"highest_filled": -6.17, "lowest_empty": -3.68, "shares_of_those_on_the_adsorbate": [0.0, 0.0]}}}, "runs_below": "They are those on the slab with its adsorbate, and any that ran out of memory. The references' had like inputs, and are left out with their warnings. The first steps were stopped after six on purpose, which the DFT code can call a failure.", "run_times": ["search for poses with the learned potential PET-MAD-S 1.6.0 and D3 (53 atoms): 368 s on 16 vCPUs (AMD EPYC).", "r²SCAN+rVV10 first steps from several poses in the DFT code, 3 runs (53 atoms): 158 to 565 s each on 8 vCPUs (AMD EPYC).", "r²SCAN+rVV10 relaxation, 4 runs (53 atoms): 41 to 81 s each on 8 vCPUs (AMD EPYC, Intel Xeon).", "r²SCAN+rVV10 forces at displaced structures, for vibrations, in the DFT code (53 atoms): 1,258 s on 8 vCPUs (AMD EPYC).", "r²SCAN+rVV10 single point, 2 runs (53 atoms): 314 to 378 s each on 8 vCPUs (AMD EPYC).", "rev-vdW-DF2 and RPBE single points (53 atoms): 33 s on 8 vCPUs (AMD EPYC).", "HSE06 single point (53 atoms): 15 s on one H200.", "ωB97M-V single point (53 atoms): 34 s on one H200."]}